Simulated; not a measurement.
{"formula": "MnNi4Pd", "space_group": "F-43m", "property": "relaxed structure and formation energy", "method": {"name": "r²SCAN", "program": "dft", "known_error": "On magnetic metals in our tests, it missed measured formation enthalpies by 0.08 eV per atom and volumes by 2% on average. Its competing phases and elements may have used any of our builds. Put on one zero, their energies agreed within 0.13 meV per atom in nine of ten, but about one magnetic run in fifty ended in another state."}, "notes": ["A learned potential took the relaxation's first steps, and DFT finished it. No distortion of lower symmetry was looked for, except any that an order of spins or orbitals brings, so the crystal may be unstable against one.", "The hull is built from a list of measured and predicted phases of these elements, in the same method. Most of those were relaxed by a learned potential and then loosely by DFT, which in a few left the potential's cell as it was.", "In our tests the cohesive energies of 22 transition metals missed by 0.4 eV per atom on average, and a compound carries its elements' errors in proportion.", "The states at the Fermi level are averaged over about 0.1 eV.", "The formation energy is relative to antiferromagnetic δ-Mn (lower in r²SCAN than its usual form), ferromagnetic fcc Ni and fcc Pd (ferromagnetic in r²SCAN, unlike the real metal; the moments lower that metal by about 10 meV per Pd atom).", "Our list of phases has no other structure of this formula, so none was compared.", "r²SCAN can give a metal moments that are too large, or that the real one lacks, and can choose the wrong order."], "values": {"formation_energy_eV_per_atom": -0.079, "energy_above_hull_meV_per_atom": 105, "cohesive_energy_eV_per_atom": 4.4, "band_gap_eV": 0.0, "states_at_fermi_level_per_eV_per_atom": 0.91, "unenhanced_sommerfeld_coefficient_mJ_per_K2_per_mol_of_atoms": 2.14, "density_g_per_cm3": 9.11, "volume_Å3_per_atom": 12.04, "magnetic_order": "ferromagnetic", "kind_of_order_is_decided_in_this_method": true, "net_moment_μB_per_formula_unit": 6.61, "dimensions_of_bonding": 3, "is_polar": false, "nearest_neighbours_Å": {"Ni–Ni": 2.33, "Mn–Ni": 2.74, "Ni–Pd": 2.74}, "neighbours": {"Mn": "12 Ni at 2.74 Å and 4 Pd at 2.86 Å", "Ni": "6 Ni (3 at 2.33 and 3 at 2.34 Å), 3 Pd at 2.74 Å and 3 Mn at 2.74 Å [icosahedron]", "Pd": "12 Ni at 2.74 Å and 4 Mn at 2.86 Å"}, "lowest_mixture_of_other_formulas": [{"formula": "Ni", "share_of_atoms": 0.556}, {"formula": "Mn7Pd9", "space_group": "I4/mmm", "share_of_atoms": 0.296, "formation_energy_eV_per_atom": -0.521, "structure_is_from": "the Materials Project"}, {"formula": "MnNi3", "space_group": "Pm-3m", "share_of_atoms": 0.148, "formation_energy_eV_per_atom": -0.203, "structure_is_from": "the Materials Project"}], "energy_above_that_mixture_meV_per_atom": 105}, "structure": {"cell": {"a": 6.611}, "sites": [["Mn", "4a", 0, 0, 0], ["Ni", "16e", 0.6246, 0.6246, 0.6246], ["Pd", "4c", 0.25, 0.25, 0.25]], "relaxed_in": "r²SCAN", "before_relaxation": {"source": "a calculated one from the Alexandria database", "space_group": "F-43m", "cell": {"a": 6.659}, "sites": [["Mn", "4a", 0, 0, 0], ["Ni", "16e", 0.6249, 0.6249, 0.6249], ["Pd", "4c", 0.25, 0.25, 0.25]]}}, "run_times": {"relaxation_and_ground_state": ["The learned potential PET-OMat, first guess at the structure, which DFT may not use (6 atoms): 10 s on 4 vCPUs (AMD EPYC).", "r²SCAN single point, 6 runs (spin-polarised): from 7 s (6 atoms, 432 k-points, light settings) to 21 s (12 atoms, 256 k-points, light settings) on 4 vCPUs, summing to 77 s.", "r²SCAN single point, 3 runs (spin-polarised): from 13 s (12 atoms, 784 k-points) to 40 s (24 atoms, 128 k-points, light settings) on 16 vCPUs, summing to 67 s.", "r²SCAN relaxation (6 atoms, 8×8×8 k-mesh, spin-polarised, 4 steps): 28 s on 4 vCPUs (Intel Xeon).", "r²SCAN relaxation, 2 runs (12 atoms, 256 k-points, spin-polarised): 12 s (5 steps) and 13 s (6 steps) on 16 vCPUs (AMD EPYC).", "r²SCAN single point (6 atoms, 432 k-points, spin-polarised, light settings): 51 s on 4 vCPUs (AMD EPYC).", "r²SCAN single point with band energies (6 atoms, 11×11×11 k-mesh, bands at 108 k-points, spin-polarised): 30 s on 4 vCPUs (Intel Xeon).", "Together these used 38 vCPU-minutes."]}}